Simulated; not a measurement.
{"formula": "ScTaRuRh", "space_group": "F-43m", "property": "relaxed structure and formation energy", "method": {"name": "r²SCAN", "program": "dft", "known_error": "On alloys and other crystals with few anions or none in our tests, it missed measured formation enthalpies by 0.05 eV per atom and volumes by 1.5% on average. Its competing phases and elements may have used any of our builds. Put on one zero, their energies agreed within 0.13 meV per atom in nine of ten, but about one magnetic run in fifty ended in another state."}, "notes": ["A learned potential took the relaxation's first steps, and DFT finished it. No distortion of lower symmetry was looked for, except any that an order of spins or orbitals brings, so the crystal may be unstable against one.", "The values with spin–orbit coupling rest on a further run, with no atom moved. All the others leave it out.", "The hull is built from a list of measured and predicted phases of these elements, in the same method. Most of those were relaxed by a learned potential and then loosely by DFT, which in a few left the potential's cell as it was.", "In our tests the cohesive energies of 22 transition metals missed by 0.4 eV per atom on average, and a compound carries its elements' errors in proportion.", "The states at the Fermi level are averaged over about 0.1 eV.", "Our list of phases has no other structure of this formula, so none was compared."], "structure": {"cell": {"a": 6.35}, "sites": [["Sc", "4a", 0, 0, 0], ["Ta", "4b", 0.5, 0.5, 0.5], ["Ru", "4c", 0.25, 0.25, 0.25], ["Rh", "4d", 0.75, 0.75, 0.75]], "relaxed_in": "r²SCAN", "before_relaxation": {"source": "a calculated one from the Alexandria database", "space_group": "F-43m", "cell": {"a": 6.391}, "sites": [["Sc", "4a", 0, 0, 0], ["Ta", "4b", 0.5, 0.5, 0.5], ["Ru", "4c", 0.25, 0.25, 0.25], ["Rh", "4d", 0.75, 0.75, 0.75]]}}, "values": {"formation_energy_eV_per_atom": -0.649, "energy_above_hull_meV_per_atom": 103, "cohesive_energy_eV_per_atom": 6.58, "band_gap_eV": 0.0, "states_at_fermi_level_per_eV_per_atom": 0.77, "unenhanced_sommerfeld_coefficient_mJ_per_K2_per_mol_of_atoms": 1.8, "density_g_per_cm3": 11.15, "volume_Å3_per_atom": 16.0, "magnetic_order": "none", "formation_energy_with_spin_orbit_eV_per_atom": -0.653, "band_gap_with_spin_orbit_eV": 0.0, "states_at_fermi_level_with_spin_orbit_per_eV_per_atom": 0.76, "dimensions_of_bonding": 3, "is_polar": false, "nearest_neighbours_Å": {"Sc–Rh": 2.75, "Sc–Ru": 2.75, "Ta–Ru": 2.75}, "neighbours": {"Sc": "4 Rh at 2.75 Å, 4 Ru at 2.75 Å and 6 Ta at 3.17 Å", "Ta": "4 Ru at 2.75 Å, 4 Rh at 2.75 Å and 6 Sc at 3.17 Å", "Ru": "4 Sc at 2.75 Å, 4 Ta at 2.75 Å and 6 Rh at 3.17 Å", "Rh": "4 Sc at 2.75 Å, 4 Ta at 2.75 Å and 6 Ru at 3.17 Å"}, "lowest_mixture_of_other_formulas": [{"formula": "ScRh", "space_group": "Pm-3m", "share_of_atoms": 0.5, "formation_energy_eV_per_atom": -1.075, "structure_is_from": "the Materials Project"}, {"formula": "TaRu", "space_group": "P2/m", "share_of_atoms": 0.5, "formation_energy_eV_per_atom": -0.429, "structure_is_from": "our own calculations"}], "energy_above_that_mixture_meV_per_atom": 103}, "notes_on_the_results": {"notes": ["The formation energy is relative to hcp Sc (ferromagnetic in r²SCAN, unlike the real metal; the moments lower that metal by about 40 meV per Sc atom), bcc Ta, hcp Ru and fcc Rh.", "No lower state came from starting with parallel or opposed spins. The first, coarse run had moments, which died in the relaxation."]}, "run_times": {"relaxation_and_ground_state": ["The learned potential PET-MAD, first guess at the structure, which DFT may not use (4 atoms): 17 s on 4 vCPUs (AMD EPYC).", "r²SCAN single point, 14 runs: from 4 s (4 atoms, 8×8×8 k-mesh, light settings) to 17 s (8 atoms, 256 k-points, spin-polarised, light settings) on 4 vCPUs, summing to 2.0 min.", "r²SCAN relaxation, 3 runs (4 atoms): from 12 s (9×9×9 k-mesh, spin-polarised, 5 steps) to 19 s (9×9×9 k-mesh, spin-polarised, 4 steps) on 4 vCPUs, summing to 44 s.", "r²SCAN single point with band energies (4 atoms, 9×9×9 k-mesh, bands at 132 k-points): 8 s on 4 vCPUs (Intel Xeon).", "r²SCAN single point with density of states (4 atoms, 13×13×13 k-mesh): 8 s on 4 vCPUs (Intel Xeon).", "r²SCAN+SOC single point with density of states (4 atoms, 13×13×13 k-mesh): 11 s on 16 vCPUs (Intel Xeon).", "Together these used 16 vCPU-minutes."]}}